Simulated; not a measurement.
{"formula": "Y2Rh3CuGa4", "space_group": "P-4m2", "property": "Bader charges", "method": {"name": "r²SCAN, with Bader's analysis of the density", "program": "our DFT code", "known_error": "In our tests on over 100 crystals, our DFT code's and VASP's mean charges of an element differed by 0.01 e in the median, and by about 0.3 e at most, in perchlorates, where our DFT code's match a calculation with all the electrons."}, "notes": ["Sites are numbered by element in the order of the structure's list, and are given only where an element's atoms differ by 0.05 e or more.", "A Bader charge is not an oxidation state: in a salt it's usually smaller, and in an alloy it also counts how the atoms share the space.", "Our own script averages the atoms' charges, and gives any maximum of the density on a bond between two like atoms of a non-metal or metalloid to those atoms.", "Electrons between the atoms, as in an electride, count as an atom's unless the density has a maximum there."], "structure": {"cell": {"a": 3.991, "c": 10.96}, "sites": [["Y", "2g", 0, 0.5, 0.2562], ["Rh", "1a", 0, 0, 0], ["Rh", "2g", 0, 0.5, 0.6405], ["Cu", "1b", 0.5, 0.5, 0], ["Ga", "1c", 0.5, 0.5, 0.5], ["Ga", "1d", 0, 0, 0.5], ["Ga", "2g", 0, 0.5, 0.8678]], "relaxed_in": "r²SCAN", "starting_structure": "a calculated one from the Alexandria database"}, "values": {"mean_charges_e": {"Y": 1.78, "Rh": -1.24, "Cu": -0.22, "Ga": 0.09}, "charges_of_unlike_sites_e": {"Rh1": -0.89, "Rh2": -1.41, "Ga1": 0.27, "Ga2": 0.26, "Ga3": -0.08}, "mean_basin_volumes_Å3": {"Y": 15.5, "Rh": 22.1, "Cu": 15.1, "Ga": 15.5}}, "ground_state": {"method": "r²SCAN", "program": "our DFT code", "energy_above_hull_meV_per_atom": 62, "magnetic_order": "none"}, "run_times": {"this_property": ["Our DFT code, r²SCAN single point with Bader charges (10 atoms, 486 k-points): 28 s on 4 vCPUs (AMD EPYC)."]}}